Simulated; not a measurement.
{"formula": "Sr2La3Co4FeO15", "space_group": "R3m", "property": "Bader charges", "method": {"name": "r²SCAN+U (U = 2.3 eV on Co and 2.5 eV on Fe), with Bader's analysis of the density", "program": "our DFT code", "known_error": "In our tests on over 100 crystals, our DFT code's and VASP's mean charges of an element differed by 0.01 e in the median, and by about 0.3 e at most, in perchlorates, where our DFT code's match a calculation with all the electrons."}, "notes": ["A Bader charge is not an oxidation state: in a salt it's usually smaller, and in an alloy it also counts how the atoms share the space.", "Our own script averages the atoms' charges, and gives any maximum of the density on a bond between two like atoms of a non-metal or metalloid to those atoms.", "Electrons between the atoms, as in an electride, count as an atom's unless the density has a maximum there.", "The remaining notes are on the crystal's structure and ground state.", "r²SCAN+U can choose the wrong magnetic order, or give one to a crystal that really has none."], "caution": "The crystal's structure or ground state is in some doubt; see the notes after the results.", "structure": {"cell": {"a": 5.425, "c": 33.255}, "sites": [["Sr", "3a", 0, 0, 0], ["Sr", "3a", 0, 0, 0.1994], ["La", "3a", 0, 0, 0.3988], ["La", "3a", 0, 0, 0.6013], ["La", "3a", 0, 0, 0.7993], ["Co", "3a", 0, 0, 0.0997], ["Co", "3a", 0, 0, 0.2997], ["Co", "3a", 0, 0, 0.4997], ["Co", "3a", 0, 0, 0.6996], ["Fe", "3a", 0, 0, 0.8996], ["O", "9b", 0.1659, 0.8341, 0.5328], ["O", "9b", 0.1639, 0.8361, 0.7343], ["O", "9b", 0.1659, 0.8341, 0.3327], ["O", "9b", 0.1674, 0.8326, 0.933], ["O", "9b", 0.1705, 0.8295, 0.1321]], "relaxed_in": "r²SCAN+U (U = 2.3 eV on Co and 2.5 eV on Fe)", "starting_structure": "a calculated one from the Materials Project"}, "values": {"mean_charges_e": {"Sr": 1.63, "La": 2.18, "Co": 1.61, "Fe": 1.95, "O": -1.21}, "mean_basin_volumes_Å3": {"Sr": 15.0, "La": 17.2, "Co": 6.9, "Fe": 6.6, "O": 11.1}}, "ground_state": {"method": "r²SCAN+U", "program": "our DFT code", "energy_above_hull_meV_per_atom": 22, "magnetic_order": "ferromagnetic"}, "notes_on_the_results": {"notes": ["The remaining notes are on the crystal's structure and ground state.", "The Co and Fe ions lie on a symmetry axis and, by a rough count from the net moment, may have their d level partly filled, and no run started from a Jahn–Teller distortion that alternates from ion to ion. So r²SCAN+U could have missed a gap that needs such a distortion, or an order of the orbitals or charges.", "The crystal comes out as a metal with its U, which suits insulators: a U favours moments, and an order of charges or orbitals that would open a gap can be missed."]}, "run_times": {"this_property": ["Our DFT code, r²SCAN+U single point with Bader charges (25 atoms, 392 k-points, spin-polarised): 86 s on 16 vCPUs (AMD EPYC)."]}}